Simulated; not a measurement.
{"formula": "SrY2O4", "space_group": "Cmcm", "property": "Seebeck coefficient against doping and temperature", "of": {"carriers": "holes"}, "method": {"name": "Boltzmann equation at a constant relaxation time, on HSE06's bands with spin–orbit coupling, as our own script fitted them to its levels and r²SCAN's", "program": "The DFT code and BoltzTraP2 26.3.1", "known_error": "In our only tests with gaps over 1 eV in r²SCAN, on three oxides and TiCoSb, whose gaps reach 2.2 eV, it fell short of all 14 measured coefficients, typically by a third. Our checks add no k-points between the lines that a note describes, so a value can occasionally be off by several times what they show, above all where many bands cross near an edge, as in a supercell."}, "notes": ["Each mass is that of one parabolic band with as many holes and the same conductivity or Seebeck coefficient.", "The values without an axis are for grains of all orientations side by side.", "While one sign of carrier conducts, the coefficient depends on how the relaxation time changes with energy, and not on its length. The second set of values has scattering in proportion to the density of states, which in doped crystals missed measurements by more, nearly always falling short, and sometimes had the wrong sign.", "Doping only moves the Fermi level in the static crystal's bands, which is crude at 10²¹ per cm³. Phonon drag and polarons are left out, and whether the crystal can be so doped or so heated isn't calculated.", "The remaining notes are on the crystal's structure and ground state.", "The gap in r²SCAN is typically 20 to 30% too narrow, by our tests."], "caution": "Some of these results are doubtful; see the notes after them.", "values": {"net_doping_per_cm3": [1e+18, 1e+19, 1e+20, 1e+21], "seebeck_coefficient_microvolt_per_K": {"300 K": [698, 500, 303, 122], "600 K": [783, 585, 387, 197], "900 K": [836, 638, 440, 246]}, "seebeck_coefficient_with_scattering_by_density_of_states_microvolt_per_K": {"300 K": [658, 460, 264, 92], "600 K": [741, 542, 345, 155], "900 K": [788, 590, 392, 198]}, "seebeck_coefficient_by_axis_microvolt_per_K": {"a": {"300 K": [770, 572, 374, 178], "600 K": [839, 641, 442, 244], "900 K": [874, 676, 477, 278]}, "b": {"300 K": [720, 522, 325, 148], "600 K": [831, 632, 435, 246], "900 K": [880, 682, 484, 288]}, "c": {"300 K": [687, 489, 292, 109], "600 K": [764, 566, 368, 177], "900 K": [816, 618, 420, 227]}}, "conductivity_over_relaxation_time_1e18_per_ohm_m_s": {"300 K": [0.01, 0.099, 0.97, 8.2], "600 K": [0.0075, 0.075, 0.74, 6.8], "900 K": [0.0061, 0.061, 0.6, 5.7]}, "conductivity_over_relaxation_time_by_axis_1e18_per_ohm_m_s": {"a": {"300 K": [0.0031, 0.031, 0.32, 3.8], "600 K": [0.004, 0.04, 0.4, 4.2], "900 K": [0.004, 0.04, 0.4, 4.1]}, "b": {"300 K": [0.002, 0.02, 0.2, 1.8], "600 K": [0.002, 0.02, 0.2, 2.0], "900 K": [0.002, 0.02, 0.2, 2.0]}, "c": {"300 K": [0.025, 0.25, 2.4, 19], "600 K": [0.016, 0.16, 1.6, 14], "900 K": [0.012, 0.12, 1.2, 11]}}, "fermi_level_below_the_valence_band_top_eV": {"300 K": [-0.15, -0.09, -0.03, 0.05], "600 K": [-0.36, -0.24, -0.12, 0.01], "900 K": [-0.59, -0.41, -0.23, -0.04]}, "conductivity_mass_in_electron_masses": {"300 K": [2.8, 2.8, 2.9, 3.4], "600 K": [3.8, 3.8, 3.8, 4.1], "900 K": [4.6, 4.6, 4.7, 4.9]}, "seebeck_mass_in_electron_masses": {"300 K": [4.9, 4.9, 4.8, 4.6], "600 K": [4.7, 4.7, 4.7, 4.7], "900 K": [4.7, 4.7, 4.7, 4.7]}, "highest_power_factor_over_relaxation_time_1e10_W_per_m_K2_s": {"300 K": 13, "600 K": 27, "900 K": 35}, "doping_at_that_power_factor_per_cm3": {"300 K": 5e+20, "600 K": 1e+21, "900 K": 1e+21}, "seebeck_coefficient_at_that_power_factor_microvolt_per_K": {"300 K": 166, "600 K": 197, "900 K": 246}, "gap_of_these_bands_eV": 4.7}, "structure": {"cell": {"a": 3.363, "b": 11.15, "c": 11.096}, "sites": [["Sr", "4c", 0, 0.1128, 0.25], ["Y", "8f", 0, 0.3669, 0.0727], ["O", "4a", 0, 0, 0], ["O", "4c", 0, 0.4545, 0.25], ["O", "8f", 0, 0.2645, 0.6087]], "relaxed_in": "r²SCAN", "starting_structure": "a calculated one from the Alexandria database"}, "ground_state": {"method": "r²SCAN", "program": "dft", "energy_above_hull_meV_per_atom": 32, "magnetic_order": "none"}, "notes_on_the_results": {"notes": ["The bands are r²SCAN's, corrected by a fit to HSE06's own levels at 41 k-points. Near the edges the fit misses a point that is left out of it by about 3 meV, on average.", "The bands have a gap of 4.70 eV, against a gap of 3.67 eV in r²SCAN with spin–orbit coupling.", "Within 0.3 eV of their top, the valence bands have maxima at Γ (one valley), at a point near k = (0.23, 0, 0.5) (2 valleys, 0.15 eV lower), at Γ (one valley, 0.18 eV lower), at the zone-boundary point k = (0, 1, 0) (one valley, 0.24 eV lower) and further off at other points. Here k is in the reciprocal axes of the conventional cell. Valleys with a barrier of under 15 meV between them count as one. Where two bands cross, the interpolation can make the crossing look like a valley.", "The sums count the calculated bands' states within 1.2 eV of the band edges, with BoltzTraP2's limit on the Fermi function's argument (fd._FD_XMAX) set to 60. For the second set, our script finds the mean squared velocity at each energy in bins of 0.005 meV, on up to eight randomly shifted k-meshes.", "BoltzTraP2 interpolated the bands from 765 k-points that symmetry leaves distinct, and misses further points near the edges by about 1 meV. The crystal's lattice planes lie up to 11.1 Å apart, so each k-point near a band edge was put on a line of 16 across the zone, at right angles to those planes. As a check, the sums were repeated with lines of half as many, and with a Fourier series that is smoother from one line to the next, each time with other random shifts. That changes the given tables of Seebeck coefficients and conductivities by 2% or less, with a coefficient's size taken as at least 86 μV/K and at most 500.", "The highest power factor is sought among the dopings of 10¹⁷ to 10²¹ per cm³ that give the coefficient the carriers' own sign, and leave the Fermi level within 0.5 eV of the gap. At 600 and 900 K it is still rising at one of those limits.", "The remaining notes are on the crystal's structure and ground state.", "The crystal lies 32 meV per atom above another structure of this formula, a measured one (COD 2002282) in space group Pnma."]}, "run_times": {"this_property": ["r²SCAN+SOC single point with band energies, 4 runs (14 atoms, 48 k-points): from 11 s (bands at 11 k-points) to 34 s (bands at 120 k-points) on 16 vCPUs (AMD EPYC), summing to 86 s.", "Gaussian-process model of a hybrid's correction to the bands, 3 runs: 2 s each on 4 vCPUs (AMD EPYC), summing to 6 s.", "HSE06+SOC single point with band energies, 2 runs (14 atoms, 24 k-points, light settings): 46 s (bands at 12 k-points) and 54 s (bands at 18 k-points) on 16 vCPUs (AMD EPYC).", "r²SCAN+SOC single point with band energies, 5 runs (14 atoms, 48 k-points): from 31 s to 69 s (both of those: bands at 121 k-points) on 16 vCPUs (Intel Xeon), summing to 4.8 min.", "BoltzTraP2, band interpolation and Boltzmann transport, 3 runs (14 atoms, 14 bands): from 21 s (417 irreducible k-points) to 35 s (765 irreducible k-points) on 4 vCPUs (AMD EPYC), summing to 83 s.", "BoltzTraP2, band interpolation and search for valleys (14 atoms, 14 bands, 169 irreducible k-points): 3 s on 4 vCPUs (AMD EPYC).", "Together these used 2.2 vCPU-hours."]}}